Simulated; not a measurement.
{"formula": "CaCO3", "space_group": "P-1", "property": "lattice thermal conductivity", "of": {"temperature_K": 300}, "method": {"name": "harmonic phonons by finite displacements in r²SCAN", "program": "Our DFT code for the forces and phonopy 4.13 for the interpolation, with our own scripts for the force constants and sums", "known_error": "In our tests of r²SCAN, 11 of 136 crystals with a measured structure had an imaginary mode, and in 7 crystals whose lowest mode was at 20i to 73i cm⁻¹, VASP's lay within 9 cm⁻¹ of it."}, "notes": ["Wavevectors q are in the reciprocal axes of the conventional cell.", "The remaining notes are on the crystal's structure and ground state.", "The gap in r²SCAN is typically 20 to 30% too narrow, by our tests."], "values": {"conductivity_W_per_m_K": null}, "structure": {"cell": {"a": 3.838, "b": 5.016, "c": 6.528, "alpha": 95.61, "beta": 106.39, "gamma": 90.37}, "sites": [["Ca", "2i", 0.1021, 0.3148, 0.2566], ["C", "2i", 0.4937, 0.198, 0.7489], ["O", "2i", 0.2033, 0.7334, 0.1098], ["O", "2i", 0.3176, 0.3827, 0.6415], ["O", "2i", 0.3809, 0.9534, 0.7098]], "relaxed_in": "r²SCAN", "starting_structure": "a calculated one from the Materials Project"}, "ground_state": {"method": "r²SCAN", "program": "our DFT code", "energy_above_hull_meV_per_atom": 7, "magnetic_order": "none"}, "notes_on_the_results": {"notes": ["No conductivity was calculated, since the Boltzmann equation needs every phonon to be real.", "There are imaginary modes at 1 of the 12 wavevectors that were calculated. The lowest calculated mode is 28i cm⁻¹ at q = (1/2, 1/2, 0). It has 61% of its kinetic energy on O and 36% on Ca. O moves furthest. So the crystal would distort at 0 K, unless zero-point motion prevents it. Heat can make such a structure stable, which harmonic phonons can't show.", "The remaining notes are on the crystal's structure and ground state.", "The crystal lies 7 meV per atom above another structure of this formula, a measured one (COD 9000965) in space group R-3c."]}, "run_times": {"this_property": ["Our DFT code, r²SCAN single point, 33 runs (10 atoms, 128 k-points): 13 to 20 s each on 4 vCPUs (AMD EPYC), summing to 8.9 min.", "Our DFT code, r²SCAN single point, 172 runs: from 6 s (20 atoms, 64 k-points) to 22 s (40 atoms, 32 k-points) on 16 vCPUs, summing to 34 min.", "Our DFT code, r²SCAN DFPT permittivity and Born charges with their ground state (10 atoms, 84 k-points, further k-points of its own for the field's response): 8 s on 16 vCPUs (AMD EPYC).", "phonopy, phonon spectrum and thermal properties from given force constants (10 atoms): 7 s on 4 vCPUs (AMD EPYC).", "phonopy, phonon density of states from given force constants (10 atoms): 4 s on 4 vCPUs (AMD EPYC).", "Together these used 9.7 vCPU-hours."]}}